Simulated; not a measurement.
{"formula": "Ti3AlC4", "space_group": "Pm-3m", "property": "surface energy and work function", "of": {"face": "(1 1 0)", "termination": "half a plane of Ti2C2, with TiAlC2 at 1.53 Å beneath it as cut"}, "method": {"name": "r²SCAN on a slab", "program": "dft", "known_error": "In our r²SCAN tests, work functions were 0.2 eV too low on average and up to 0.7 (37 faces of 16 crystals), and five elements' mean surface energies within 21% of measurement; compounds' are untested."}, "notes": ["The surface stress is rough: in our test on one face of a metal, it went from 0.8 to 1.9 N/m with the mesh and the thickness.", "The cut leaves half of one plane on each side, and a face that ends in a whole plane can have very different values.", "The cut breaks 30.4 Ti–Ti (3.05 Å), 22.8 Ti–Al (3.05 Å), 22.8 Ti–C (2.16 Å) and 7.6 Al–C (2.16 Å) bonds per nm², for the two new faces together.", "The slab is bare and stoichiometric. A learned potential (PET-OMat) chose its cut and starting positions, from which r²SCAN relaxed it. A reconstruction may have been missed, and no other thickness was tried."], "values": {"surface_energy_J_per_m2": 2.37, "work_function_eV": 4.47, "tensile_surface_stress_averaged_over_directions_N_per_m": 1.3, "outer_atoms_move_out_from_slab_middle_A": {"Ti": -0.16, "C": -0.06}}, "structure": {"cell": {"a": 4.314}, "sites": [["Ti", "3c", 0, 0.5, 0.5], ["Al", "1a", 0, 0, 0], ["C", "1b", 0.5, 0.5, 0.5], ["C", "3d", 0.5, 0, 0]], "relaxed_in": "r²SCAN", "starting_structure": "an ordered model of a disordered alloy, made by putting other elements into a structure from the Materials Project or the Crystallography Open Database and relaxing it with the learned potential PET-OMat", "slab": {"atoms": 32, "thickness_A": 12.2, "surface_cell": {"a": 4.31, "b": 6.1, "gamma": 90.0}}}, "ground_state": {"method": "r²SCAN", "program": "dft", "energy_above_hull_meV_per_atom": 233, "magnetic_order": "none"}, "run_times": {"this_property": ["The learned potential PET-OMat, first guess at the structure, which DFT may not use (8 atoms): 12 s on 4 vCPUs (AMD EPYC).", "The learned potential PET-OMat, screening and relaxations of candidate slabs, 3 runs (at most 112 atoms): from 48 s (1 face) to 86 s (7 faces) on 16 vCPUs (Intel Xeon), summing to 3.1 min.", "r²SCAN relaxation in a fixed cell, 4 runs (cell with vacuum): from 9 s (24 atoms, 81 k-points, 5 steps) to 1.7 min (48 atoms, 36 k-points, 12 steps) on 16 vCPUs (AMD EPYC), summing to 3.2 min.", "r²SCAN single point, 4 runs (cell with vacuum): from 12 s (24 atoms, 169 k-points) to 66 s (48 atoms, 78 k-points) on 16 vCPUs (AMD EPYC), summing to 2.8 min.", "r²SCAN single point, 3 runs (8 atoms): from 16 s (2,704 k-points) to 35 s (2,652 k-points) on 4 vCPUs (AMD EPYC), summing to 85 s.", "Together these used 2.5 vCPU-hours.", "These runs were for 4 cuts of its faces together."]}}